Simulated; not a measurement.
{"formula": "CaCO3", "space_group": "Pnma", "property": "electronic permittivity and Born charges", "method": {"name": "HSE06 perturbation theory, with the ions held, on the structure from r²SCAN", "program": "dft", "known_error": "In our tests of HSE06 on 19 crystals without moments, the electronic permittivity was typically 2% from the measured one, and at worst 35% too low."}, "notes": ["The indices and the reflectance, at normal incidence, hold well below the gap and above the vibrations, and the polarisability is by Clausius and Mossotti's relation. A single permittivity is a mean over directions, and the single index and the reflectance follow from the mean electronic permittivity. The principal indices are listed lowest first, and the birefringence is their spread.", "Tensors have x along a and y in the plane of a and b, and a Born tensor is that of the atom at its site's listed position, with a row for each direction of the field. An element's sites are numbered in the structure's order.", "The structure's stability wasn't tested in HSE06.", "The remaining notes are on the crystal's structure and ground state.", "The gap in r²SCAN is typically 20 to 30% too narrow, by our tests."], "values": {"electronic_permittivity": 2.67, "refractive_index": 1.63, "principal_refractive_indices": [1.534, 1.682, 1.684], "birefringence": 0.15, "reflectance_below_the_gap": 0.058, "electronic_polarisability_Å3_per_formula_unit": 4.79, "electronic_permittivity_tensor": [[2.35, 0, 0], [0, 2.83, 0], [0, 0, 2.84]], "born_charges_e": [{"site": "Ca", "mean": 2.47, "tensor": [[2.33, 0, 0.04], [0, 2.57, 0], [-0.13, 0, 2.51]]}, {"site": "C", "mean": 2.07, "tensor": [[0.5, 0, -0.02], [0, 2.81, 0], [-0.05, 0, 2.9]]}, {"site": "O1", "mean": -1.49, "tensor": [[-0.94, 0, -0.12], [0, -1.24, 0], [-0.14, 0, -2.29]]}, {"site": "O2", "mean": -1.52, "tensor": [[-0.94, -0.09, 0.06], [-0.12, -2.07, 0.43], [0.07, 0.46, -1.56]]}]}, "measured": ["Measured on CaCO3 (R-3c): electronic permittivity 2.17 (along c, infrared reflectance).", "Measured on CaCO3 (calcite, R-3c): electronic permittivity 2.683 (in the basal plane, extrapolated from visible refractive index, refractive index dispersion).", "Measured: refractive index 1.63 (aragonite, at 589 nm, average over directions).", "Measured: refractive index 1.63 (aragonite, at 589 nm, mean of principal indices).", "Measured: refractive index 1.63 (aragonite, at 589 nm, single value).", "Measured: size of the birefringence 0.155 (aragonite, at 589 nm).", "Measured: size of the birefringence 0.15 (aragonite, single crystal, at 589 nm).", "Measured: size of the birefringence 0.155 (aragonite, at 589 nm, biaxial, gamma minus alpha)."], "structure": {"cell": {"a": 5.694, "b": 4.956, "c": 7.945}, "sites": [["Ca", "4c", 0.2404, 0.25, 0.0848], ["C", "4c", 0.0866, 0.25, 0.7377], ["O", "4c", 0.0972, 0.25, 0.5769], ["O", "8d", 0.0884, 0.0258, 0.8195]], "relaxed_in": "r²SCAN", "starting_structure": "a measured one from the Crystallography Open Database"}, "ground_state": {"method": "r²SCAN", "program": "dft", "energy_above_hull_meV_per_atom": 0, "magnetic_order": "none"}, "run_times": {"this_property": ["HSE06 single point (20 atoms, 18 k-points): 11 s on 16 vCPUs (Intel Xeon).", "HSE06 DFPT permittivity and Born charges with their ground state (20 atoms, 18 k-points, further k-points of its own for the field's response): 81 s on 16 vCPUs (Intel Xeon).", "Together these used 25 vCPU-minutes."]}}